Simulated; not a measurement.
{"material": "amorphous SiO₂/largely crystalline HfO₂ with an oxide layer of Nb, at 3.6×10¹⁴ cations/cm²", "family": "thinner and thicker dipole layers between amorphous silica and largely crystalline hafnia", "design": {"dopant": "Nb", "codopant": null, "share": 50, "cations": 4}, "added_cations_1e14_per_cm2": {"Nb": 3.63}, "method": "Learned potentials made this structure. NEP89 quenched the two films, and PET-MAD relaxed them, and then, with every mass set to 25 u, melted the middle of the stack at 5000 K, held it at 3200 K for 4.5 ps, cooled it to 1400 K in 9 ps and then to 100 K, and relaxed it. r²SCAN at 500 eV (PAW, Γ point, dipole correction) then relaxed it for up to 12 steps, towards 0.12 eV/Å. Atoms tagged 0 stayed where the potentials put them, and those tagged 2 moved as one body. The undoped stacks' and crystalline oxides' values were calculated beforehand in the DFT code, with the same PAW files. A threshold shift is the vacuum step of a blank, which is the same stack with a layer of HfO₂, less this stack's. The blank's layer has as many cations as this one. What HSE06 adds to the blank is taken from a blank with eight. No cell was tested for whether bonds still join the silica to the hafnia.", "check_against_measurements": "At this dose the method failed its check. With La, Al and Y, mean shifts from the blank were 0.165 V off, where predicting no shift gives 0.166, though the three came out in the measured order. From the stack with no layer, which wasn't the check's zero, they were 0.05 V off. The measured values were interpolated or scaled from other doses, and the other elements and quantities are unchecked at this one. No measured shift was compared for Nb.", "limits": "There is no silicon channel, gate metal or fixed charge, and the layer was put at the interface by hand. The potentials have no explicit long-range electrostatics. PET-MAD's energies favour large dipoles more than r²SCAN's do, so it probably exaggerates differences between layers. The slab's free faces can set its gap. The melt's height is fixed by an assumed volume for each oxide, which the added thickness mostly repeats.", "note": "This is one small glass. Its step scatters from glass to glass by 0.6 to 1.2 V, depending on the layer, so only the mean of many is a prediction. A state's shares are as the DFT code divides it among the atoms, and another division would give other shares.", "zero_of_the_shifts": "The blank only adds HfO₂ to HfO₂, which should shift nothing, yet its vacuum step lies 0.21 ± 0.05 V from that of the stack with no layer, for an unknown cause. So the zero of these shifts is unsure by about that much, and those from the blank were mostly more negative than the measured ones.", "threshold_shift_of_all_cells_V": {"mean": -0.245, "standard_error": 0.067, "cells": 128, "mean_from_the_stack_with_no_layer": -0.032}, "r2SCAN": {"vacuum_step_hafnia_less_silica_eV": -1.937, "slab_gap_eV": 4.049, "highest_filled_state_shares": {"Si": 0.0, "O": 0.95, "Hf": 0.05, "Nb": 0.0}, "lowest_empty_state_shares": {"Si": 0.01, "O": 0.31, "Hf": 0.06, "Nb": 0.62}, "threshold_shift_V": -0.002, "largest_force_left_eV_per_angstrom": 0.084, "dopants": {"Nb": {"effective_coordination_number": 4.43, "oxygen_bond_angstrom": 1.894, "share_of_its_oxygens_on_Si": 0.35, "share_of_its_oxygens_on_Hf": 0.53}}, "Si_O_Si_bridges": 43, "oxygens_on_one_Si": 10, "O_O_bonds": 0}, "structure_from_the_learned_potentials": {"cell_angstrom": [10.5, 10.5, 28.0], "elements": "Si O O Si O O O O O O O O O O Si O O O O Si O Si O Si O O O Si O O Si O Si Si O O O O O Si O O Si Si Si Si Si O O O O O O Si Si O O O Si Si Si Si O O O O O O Si Si O O O O O Hf O O Hf Hf O O O Hf Hf O Hf O Hf O O Hf O O O O O O O O O O Hf Hf O Hf O Hf Hf Hf O O Hf O O O O O O O O Hf O O O O O O Hf O O Hf O Hf Hf O Hf O Hf Hf Hf O O O Nb O O Nb O O O Nb O O O O Nb O", "tags": "01100000110010110111111101010010011001101110101111100110110000110000011012222112121222122211122222122121112111112111221112112121122211112221212211111111111111", "positions_angstrom": [[5.218, 5.362, 7.886], [1.828, 5.936, 12.441], [8.193, 3.714, 9.179], [4.324, 3.213, 5.997], [1.137, 1.319, 5.813], [6.629, 0.207, 6.015], [0.399, 10.289, 7.967], [4.559, 6.758, 7.327], [2.563, 4.858, 9.872], [4.919, 1.167, 15.374], [2.836, 3.386, 5.355], [2.194, 7.564, 6.543], [0.912, 8.376, 9.894], [7.838, 1.337, 8.132], [1.602, 3.666, 9.187], [8.45, 6.33, 9.448], [4.456, 1.588, 6.126], [8.832, 8.877, 9.515], [6.742, 7.227, 11.049], [1.908, 9.247, 15.49], [5.514, 5.48, 9.43], [4.906, 9.39, 9.112], [4.713, 9.901, 10.601], [6.787, 3.104, 11.948], [0.028, 6.51, 5.394], [9.197, 10.099, 16.843], [10.154, 7.907, 7.548], [1.11, 8.948, 11.418], [5.563, 3.87, 5.121], [4.366, 4.037, 7.419], [2.218, 2.312, 11.695], [4.326, 9.26, 6.174], [7.028, 4.199, 5.823], [9.196, 4.958, 8.963], [0.568, 10.45, 11.203], [3.38, 8.829, 8.539], [7.637, 2.713, 6.031], [6.273, 8.43, 8.948], [5.582, 2.684, 12.958], [1.472, 2.885, 6.091], [4.298, 5.99, 11.602], [9.279, 0.571, 12.981], [7.618, 7.751, 9.714], [0.607, 7.782, 6.224], [2.883, 5.163, 11.49], [0.201, 0.11, 6.345], [10.142, 1.146, 11.729], [6.588, 4.67, 11.639], [0.704, 2.242, 12.346], [8.168, 3.02, 12.823], [2.657, 9.007, 11.919], [1.792, 2.91, 7.683], [9.182, 0.542, 6.034], [5.792, 5.893, 10.966], [8.044, 2.146, 9.541], [9.522, 5.233, 7.444], [6.805, 2.157, 10.627], [1.917, 2.365, 10.101], [10.381, 8.952, 8.78], [7.81, 1.194, 6.531], [5.103, 0.162, 6.567], [3.623, 8.076, 7.113], [0.139, 4.361, 9.48], [9.306, 1.621, 10.421], [5.194, 0.178, 8.175], [0.514, 9.245, 5.51], [6.644, 5.122, 7.118], [0.252, 3.848, 5.618], [9.777, 5.136, 5.857], [3.865, 10.108, 11.957], [2.992, 3.66, 12.142], [8.309, 4.967, 5.135], [0.087, 10.078, 19.186], [5.376, 8.438, 21.055], [5.377, 5.719, 20.87], [1.879, 6.974, 22.452], [1.878, 5.72, 20.87], [3.82, 3.613, 15.512], [9.057, 5.894, 18.776], [5.374, 1.718, 22.443], [6.185, 6.352, 17.224], [3.624, 0.425, 22.808], [1.654, 9.467, 17.119], [7.125, 9.556, 21.34], [0.126, 4.311, 21.358], [1.873, 3.193, 21.061], [5.358, 0.042, 18.63], [7.122, 2.865, 22.878], [8.873, 1.718, 22.446], [8.876, 3.196, 21.065], [1.795, 4.595, 17.19], [3.324, 3.198, 17.469], [0.562, 10.054, 14.941], [7.125, 8.12, 22.874], [1.869, 0.47, 20.857], [8.88, 5.724, 20.876], [8.872, 0.471, 20.857], [1.878, 8.44, 21.054], [1.402, 7.677, 15.371], [0.123, 2.865, 22.879], [5.374, 0.467, 20.856], [5.304, 3.814, 17.693], [3.626, 4.308, 21.35], [1.994, 0.286, 18.631], [1.468, 2.03, 17.552], [5.197, 5.609, 18.699], [3.627, 8.122, 22.873], [1.935, 5.872, 18.759], [0.491, 6.653, 13.728], [0.051, 3.457, 16.961], [7.238, 4.721, 19.23], [3.58, 9.664, 19.267], [5.376, 6.972, 22.453], [3.401, 9.467, 15.052], [3.444, 4.343, 19.229], [3.82, 1.415, 18.243], [7.122, 0.424, 22.813], [3.629, 5.677, 22.825], [7.403, 0.093, 14.895], [5.442, 9.618, 16.905], [9.18, 2.295, 18.064], [3.627, 9.556, 21.336], [6.818, 1.491, 18.353], [3.624, 6.799, 18.482], [7.127, 5.677, 22.83], [0.101, 4.576, 19.181], [8.877, 8.443, 21.062], [8.514, 7.491, 17.627], [8.72, 0.407, 18.681], [5.376, 3.192, 21.059], [0.134, 5.678, 22.833], [1.872, 1.718, 22.445], [7.536, 5.347, 14.681], [7.3, 3.291, 17.668], [7.454, 6.948, 15.857], [7.169, 9.675, 19.254], [0.128, 9.558, 21.338], [0.121, 0.423, 22.814], [8.879, 6.975, 22.459], [10.227, 8.318, 16.811], [7.125, 4.31, 21.355], [0.35, 7.053, 18.326], [3.624, 2.866, 22.874], [0.131, 8.121, 22.872], [9.212, 0.455, 14.875], [6.276, 8.087, 14.792], [0.252, 8.167, 12.533], [5.401, 9.715, 14.996], [9.531, 5.479, 12.906], [9.378, 7.478, 15.186], [0.013, 4.592, 15.126], [5.335, 2.794, 14.825], [9.578, 2.23, 15.352], [8.838, 4.699, 17.172], [4.964, 9.96, 13.122], [6.973, 3.073, 15.677], [8.916, 4.269, 14.099], [3.159, 1.066, 12.073]]}, "structure_after_r2SCAN": {"cell_angstrom": [10.5, 10.5, 28.0], "elements": "Si O O Si O O O O O O O O O O Si O O O O Si O Si O Si O O O Si O O Si O Si Si O O O O O Si O O Si Si Si Si Si O O O O O O Si Si O O O Si Si Si Si O O O O O O Si Si O O O O O Hf O O Hf Hf O O O Hf Hf O Hf O Hf O O Hf O O O O O O O O O O Hf Hf O Hf O Hf Hf Hf O O Hf O O O O O O O O Hf O O O O O O Hf O O Hf O Hf Hf O Hf O Hf Hf Hf O O O Nb O O Nb O O O Nb O O O O Nb O", "tags": "01100000110010110111111101010010011001101110101111100110110000110000011012222112121222122211122222122121112111112111221112112121122211112221212211111111111111", "positions_angstrom": [[5.218, 5.362, 7.886], [1.84, 5.873, 12.407], [8.223, 3.71, 9.193], [4.324, 3.213, 5.997], [1.137, 1.319, 5.813], [6.629, 0.207, 6.015], [0.399, 10.289, 7.967], [4.559, 6.758, 7.327], [2.609, 4.779, 9.883], [4.801, 0.966, 15.204], [2.836, 3.386, 5.355], [2.194, 7.564, 6.543], [0.919, 8.298, 9.837], [7.838, 1.337, 8.132], [1.601, 3.637, 9.189], [8.46, 6.326, 9.45], [4.456, 1.588, 6.126], [8.84, 8.864, 9.538], [6.756, 7.174, 11.067], [1.765, 9.043, 15.358], [5.507, 5.482, 9.43], [4.903, 9.389, 9.102], [4.663, 9.943, 10.566], [6.716, 3.0, 11.851], [0.028, 6.51, 5.394], [9.03, 9.941, 16.696], [10.154, 7.907, 7.548], [1.077, 8.857, 11.358], [5.563, 3.87, 5.121], [4.366, 4.037, 7.419], [2.131, 2.236, 11.697], [4.326, 9.26, 6.174], [7.028, 4.199, 5.823], [9.215, 4.959, 8.966], [0.531, 10.361, 11.139], [3.38, 8.829, 8.539], [7.637, 2.713, 6.031], [6.272, 8.425, 8.987], [5.469, 2.583, 12.794], [1.472, 2.885, 6.091], [4.34, 5.845, 11.66], [9.178, 0.398, 12.863], [7.622, 7.735, 9.732], [0.607, 7.782, 6.224], [2.906, 5.068, 11.496], [0.201, 0.11, 6.345], [10.082, 1.037, 11.677], [6.635, 4.585, 11.582], [0.615, 2.131, 12.343], [8.092, 2.798, 12.707], [2.62, 8.916, 11.848], [1.792, 2.91, 7.683], [9.182, 0.542, 6.034], [5.818, 5.831, 10.971], [8.04, 2.14, 9.512], [9.522, 5.233, 7.444], [6.745, 2.098, 10.51], [1.853, 2.321, 10.105], [10.381, 8.952, 8.78], [7.81, 1.194, 6.531], [5.103, 0.162, 6.567], [3.623, 8.076, 7.113], [0.165, 4.378, 9.484], [9.286, 1.574, 10.382], [5.194, 0.178, 8.175], [0.514, 9.245, 5.51], [6.644, 5.122, 7.118], [0.252, 3.848, 5.618], [9.777, 5.136, 5.857], [3.785, 10.048, 11.9], [2.908, 3.571, 12.173], [8.309, 4.967, 5.135], [-0.152, 9.87, 19.018], [5.131, 8.257, 20.87], [5.132, 5.538, 20.686], [1.634, 6.793, 22.268], [1.633, 5.539, 20.686], [3.572, 3.372, 15.351], [8.826, 5.721, 18.59], [5.129, 1.537, 22.259], [6.019, 6.062, 17.008], [3.379, 0.244, 22.624], [1.483, 9.283, 16.977], [6.88, 9.375, 21.156], [-0.119, 4.13, 21.174], [1.628, 3.012, 20.877], [5.125, -0.135, 18.456], [6.877, 2.685, 22.693], [8.628, 1.537, 22.262], [8.63, 3.016, 20.881], [1.58, 4.412, 17.032], [3.089, 3.001, 17.296], [0.393, 9.826, 14.821], [6.88, 7.939, 22.69], [1.624, 0.289, 20.673], [8.635, 5.544, 20.692], [8.627, 0.29, 20.673], [1.633, 8.259, 20.87], [1.266, 7.469, 15.275], [-0.122, 2.684, 22.695], [5.129, 0.286, 20.672], [5.062, 3.604, 17.548], [3.38, 4.127, 21.166], [1.761, 0.108, 18.471], [1.23, 1.848, 17.411], [4.98, 5.414, 18.499], [3.382, 7.941, 22.688], [1.722, 5.692, 18.575], [0.401, 6.507, 13.603], [-0.167, 3.283, 16.825], [7.01, 4.537, 19.057], [3.348, 9.484, 19.097], [5.131, 6.791, 22.269], [3.257, 9.258, 14.914], [3.21, 4.161, 19.058], [3.582, 1.209, 18.043], [6.877, 0.243, 22.629], [3.384, 5.496, 22.641], [7.276, -0.14, 14.763], [5.262, 9.392, 16.772], [8.936, 2.132, 17.921], [3.382, 9.376, 21.152], [6.586, 1.303, 18.152], [3.413, 6.602, 18.281], [6.882, 5.496, 22.646], [-0.136, 4.393, 19.0], [8.632, 8.262, 20.878], [8.31, 7.321, 17.44], [8.482, 0.237, 18.506], [5.131, 3.012, 20.874], [-0.111, 5.497, 22.649], [1.627, 1.537, 22.26], [7.432, 5.138, 14.445], [7.069, 3.115, 17.486], [7.308, 6.697, 15.666], [6.938, 9.495, 19.081], [-0.118, 9.378, 21.154], [-0.124, 0.243, 22.629], [8.634, 6.794, 22.274], [10.044, 8.15, 16.656], [6.88, 4.13, 21.171], [0.13, 6.86, 18.16], [3.378, 2.685, 22.69], [-0.114, 7.94, 22.688], [9.068, 0.284, 14.744], [6.126, 7.851, 14.63], [0.204, 8.054, 12.444], [5.289, 9.496, 14.875], [9.516, 5.304, 12.696], [9.229, 7.288, 15.024], [-0.107, 4.43, 14.989], [5.116, 2.619, 14.653], [9.403, 2.07, 15.224], [8.615, 4.541, 16.986], [4.89, 9.836, 13.039], [6.737, 2.922, 15.517], [8.857, 4.113, 13.889], [3.058, 0.984, 12.095]]}, "run_times": ["melt and quench of 2 cells with the learned potential PET-MAD, 64 runs (158 atoms): 1,985 to 5,702 s each on 4 vCPUs (AMD EPYC, Intel Xeon).", "r²SCAN relaxation, 128 runs (158 atoms): 85 to 743 s each on 16 vCPUs (AMD EPYC, Intel Xeon).", "HSE06 single point, 4 runs (158 atoms): 402 to 542 s each on 16 vCPUs (AMD EPYC)."]}